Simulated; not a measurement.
{"formula": "VCrGa", "space_group": "I4mm", "property": "magnetocrystalline anisotropy and orbital moments", "method": {"name": "r²SCAN with spin–orbit coupling, in the projected form, by second variation", "program": "dft", "known_error": "Our tests hardly cover such a crystal, and so don't give its error. r²SCAN has no unique form for spins that can tilt. On 60 random magnets with small cells, in the DFT code but with older PAW data and coarser k-meshes, the spin–orbit part in its multicollinear form, which we trust less, differed from the projected form's by a median of 21%, and had the other sign for 6. In the projected form, second variation came within 10% of self-consistent runs for 56 of the 58 of those that had both."}, "notes": ["The anisotropy is for 0 K, and includes the dipolar energy. We haven't tested the orbital moments against measurements.", "The remaining notes are on the crystal's structure and ground state.", "r²SCAN can choose the wrong magnetic order, or give one to a crystal that really has none."], "caution": "Some of these results are doubtful; see the notes after them.", "values": {"anisotropy_constant_MJ_per_m3": 0.041, "anisotropy_energy_meV_per_magnetic_atom": 0.0052, "easy_axis": "c", "direction_is_clear_of_the_known_error": false, "orbital_moments_μB": {"spins along c": {"V": -0.02, "Cr": -0.011}, "spins along a": {"V": -0.02, "Cr": -0.007}}}, "structure": {"cell": {"a": 3.143, "c": 8.374}, "sites": [["V", "2a", 0, 0, 0], ["Cr", "2a", 0, 0, 0.3507], ["Ga", "2a", 0, 0, 0.6781]], "relaxed_in": "r²SCAN", "starting_structure": "a calculated one from the Alexandria database"}, "ground_state": {"method": "r²SCAN", "program": "dft", "energy_above_hull_meV_per_atom": 0, "magnetic_order": "ferrimagnetic"}, "notes_on_the_results": {"notes": ["In the calculated order, spins are opposed in all of the Cr–V pairs at 2.55 Å and in all at 2.94 Å. The real crystal's pattern can be another.", "These values may be far off, even in sign, since it is an insulator whose V has 1 of one spin's d orbitals, and none of the other's, over 80% full.", "Spin–orbit coupling is added to the collinear state by second variation. In r²SCAN the spin moments within atomic spheres are V 1.85, Cr −2.13, Ga 0.05 μB. The magnetic atoms are taken to be those of V and Cr. Without spin–orbit coupling, and on a rough k-mesh, the gap is about 0.3 eV.", "The easy axis comes out as c. Spins at right angles to it, along a, cost 0.0052 meV per magnetic atom more, so K = 0.041 MJ/m³, to within about 0.039 from the k-points and their smearing. K is too near its error, so which direction is easier isn't settled.", "In meV per magnetic atom, the energy along a less that along c is made of +0.0236 from spin–orbit coupling in second variation and −0.0183 from the dipolar fields between the atoms (without a sample's shape). Half the change in each element's spin–orbit energy is V +0.0103, Cr +0.0188, Ga −0.0052. That splits what two elements cause together equally between them, and would add up to the first part if second order were exact.", "Orbital moments are means over a site's atoms, projected on orthogonalised (Löwdin) atomic orbitals, in second variation, and positive where parallel to the atom's spin.", "The dipolar part is summed over the spin density of the run without spin–orbit coupling. It leaves out each atom's field on itself, taking an atom to be all the points that lie nearest to it. With touching spheres as the atoms, it would be −0.0174 meV per magnetic atom, in place of −0.0183.", "In its projected form, r²SCAN sees the spin density only along the direction that is being tested, so a tilt of the spins away from that direction has no exchange field.", "The finest k-mesh has 3,456 points, with a smearing of 0.05 eV. The directions are compared by their free energies at that smearing. The PAW data and the cutoff, of 528 eV, are the defaults of the DFT code.", "The remaining notes are on the crystal's structure and ground state.", "Calculated moments can open a gap as narrow as this crystal's in one that is really a metal, as r²SCAN's do in TaSe₂, though a real gap may also be wider."]}, "run_times": {"this_property": ["r²SCAN single point (3 atoms, 432 k-points, spin-polarised): 10 s on 4 vCPUs (Intel Xeon).", "NumPy and SciPy, dipolar sum over the spin density: 2 s on 4 vCPUs (Intel Xeon).", "r²SCAN single point with force-theorem magnetic anisotropy, continued from the converged state (3 atoms, 432 k-points, 3,456-point k-mesh for the non-self-consistent bands, spin-polarised): 51 s on 4 vCPUs (Intel Xeon).", "Together these used 4.2 vCPU-minutes."]}}